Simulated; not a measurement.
{"formula": "CH3Br", "space_group": "Cmc2_1", "property": "orbital make-up of the electronic states", "method": {"name": "r²SCAN+rVV10, with Löwdin's projections of the states", "program": "our DFT code", "known_error": "In our tests on 61 crystals, our DFT code and VASP agreed within 0.05 eV on a centre and 1 point on a share nine times in ten, but another choice of orbitals often changes a share by 10 to 60% of itself, and typically moves a centre by 0.1 eV, or by 0.3 for an early metal's d and 0.7 for a metal's p."}, "notes": ["Our DFT code projects the states on free atoms' orbitals, made orthogonal by Löwdin's method, and our own script averages over energy, so counts and shares are approximate.", "A shell's centre is the mean energy of the middle 80% of its filled states, over all its element's atoms, and its marks are the means around their 10% and 90% points. Its count includes its share of the bonds, so a formally empty shell has one too.", "Energies are from the valence-band top, and states are counted down to −12 eV, or −17 for C 2p and Br 4p. A shell may have gaps between its marks, so its centre is a mean and needn't be a level. Weight in a distant band can pull a mark far out, and the centre too.", "The shares of the highest filled and the lowest empty state are means over any states that are degenerate with them. Those within 0.3 eV can differ, since a flatter band nearby can outweigh that state.", "The rest of the states lies in shells that aren't named, such as most elements' outer s, or in no orbital, as between the atoms.", "These states are calculated without spin–orbit coupling, which would split Br 4p.", "The remaining notes are on the crystal's structure and ground state.", "In a crystal of molecules, the gap in r²SCAN+rVV10 was typically 35 to 45% narrower than by G₀W₀ in our tests."], "values": {"filled_shells": {"C 2p": {"electrons_per_atom": 3.3, "centre_eV": -4.28, "lower_mark_eV": null, "upper_mark_eV": -2.9}, "H 1s": {"electrons_per_atom": 0.7, "centre_eV": -5.67, "lower_mark_eV": -11.0, "upper_mark_eV": -2.3}, "Br 4p": {"electrons_per_atom": 5.2, "centre_eV": -1.21, "lower_mark_eV": -4.0, "upper_mark_eV": -0.2}}, "shares_within_0.3_eV_of_the_valence_band_top_percent": {"Br 4p": 91, "C 2p": 4, "H 1s": 4, "the rest": 1}, "shares_within_0.3_eV_of_the_conduction_band_bottom_percent": {"C 2p": 28, "Br 4p": 27, "H 1s": 12, "the rest": 33}, "shares_of_the_highest_filled_state_percent": {"Br 4p": 94, "C 2p": 4, "H 1s": 2}, "shares_of_the_lowest_empty_state_percent": {"C 2p": 25, "Br 4p": 25, "H 1s": 14, "the rest": 36}}, "structure": {"cell": {"a": 6.455, "b": 5.179, "c": 7.584}, "sites": [["C", "4a", 0, 0.1141, 0], ["H", "4a", 0, 0.0712, 0.4333], ["H", "8b", 0.1397, 0.1416, 0.0775], ["Br", "4a", 0, 0.3806, 0.817]], "relaxed_in": "r²SCAN+rVV10", "starting_structure": "a calculated one from the Materials Project"}, "ground_state": {"method": "r²SCAN+rVV10", "program": "our DFT code", "energy_above_hull_meV_per_atom": 44, "magnetic_order": "none"}, "notes_on_the_results": {"notes": ["Part of C 2p lies far down, among the s bands, which pull its lower mark down to −6.2 eV, so that isn't given as a value."]}, "run_times": {"this_property": ["Our DFT code, r²SCAN+rVV10 single point with density of states (10 atoms, 144 k-points, 1,568-point k-mesh for the density of states): 14 s on 16 vCPUs (AMD EPYC)."]}}